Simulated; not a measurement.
{"formula": "GaN", "space_group": "P6_3mc", "property": "point defect", "of": {"defect": "Ca on Ga's site"}, "method": {"name": "HSE06 supercell at one k-point, with the atoms relaxed from where r²SCAN left them after a search in PBEsol, and corrected for its size, with r²SCAN's changes of energy in a larger supercell of 140 atoms", "program": "VASP 6.6.1, with our DFT code for the band gap and the permittivities, and pydefect 0.10.1 for the correction", "known_error": "Only two deep acceptors' levels were checked, which were 0.06 and 0.13 eV deeper than measured; it binds localised holes less deeply than our study in r²SCAN, by up to 2 eV in the widest gaps; those tests had no larger supercell and no relaxation in the hybrid. This method failed a later check on impurities of many sorts, though it would have passed without the cases in Ge. It missed 11 of 52 measured levels, and we allowed at most a fifth. With each missed one put at a band edge, it was off by 17% of the gap on average, and a guess of mid-gap by 24%. That leaves out 54 more, which it hadn't settled or hadn't been run for. Of the 33 in hosts other than Ge it missed 2, and was off by 9%, against that guess's 24%."}, "notes": ["Charges from +1 to −1 were calculated, in a supercell of 72 atoms whose images lie 9.5 Å apart. There, at one mean-value k-point, away from Γ, VASP relaxed nine defect structures with PBEsol, and then, with r²SCAN, the best at each charge that the defect held. A relaxation stops, often at its first step in the second functional, once it is predicted to gain under 4 meV more in the first or 8 meV in the second, and that gain is counted. One that runs out of steps may have up to 50 meV left. The size correction (after Kumagai and Oba) uses a static permittivity of 9.6 to 10.6 by axis.", "Each charge's spin was chosen in PBEsol, at a k-point that splits degenerate levels, so a higher one may be the true one. Only the nearest neighbours are listed, so longer bonds may be left out.", "The remaining notes are on the crystal's structure and ground state.", "The gap in r²SCAN is typically 20 to 30% too narrow, by our tests."], "caution": "Some of these results are doubtful; see the notes after them.", "structure": {"cell": {"a": 3.183, "c": 5.183}, "sites": [["Ga", "2b", "1/3", "2/3", 0], ["N", "2b", "1/3", "2/3", 0.3768]], "relaxed_in": "r²SCAN", "starting_structure": "a calculated one from the Materials Project"}, "values": {"host_band_gap_eV": 3.2, "stable_charges": [0, -1], "further_charges_may_be_stable": true, "transition_levels": [{"charges": "0/-1", "above_valence_band_eV": 0.49, "below_conduction_band_eV": 2.71}], "capture_of_a_carrier": {"charge_before": 0, "captures": "electron", "zero_phonon_line_eV": 2.71, "relaxation_energy_eV": 0.54, "mean_phonon_energy_meV": 57, "huang_rhys_factor": 9.6, "classical_barrier_to_nonradiative_capture_eV": 2.15, "emission_peak_if_radiative_eV": 2.17, "emission_width_at_300_K_eV": 0.46}}, "measured": ["Measured on GaN (P63mc): defect level above the valence band 169 meV (for Ca, acceptor, ion-implanted, approximate).", "Measured on GaN (P63mc): defect level above the valence band 169 meV (for Ca, acceptor).", "Measured on GaN (P63mc): defect level above the valence band 169 meV, or 0.169 eV (for Ca, acceptor, ion-implanted, approximate).", "Measured on GaN (P63mc): defect level above the valence band 169 meV (for Ca, acceptor activation energy).", "Measured on GaN (P63mc): defect level above the valence band 0.5 eV (for Ca, acceptor, -/0, Ga site, photoluminescence)."], "ground_state": {"method": "r²SCAN", "program": "our DFT code", "energy_above_hull_meV_per_atom": 0, "magnetic_order": "none"}, "notes_on_the_results": {"notes": ["VASP then relaxed the perfect cell and four of the defect's structures in HSE06, on the same lattice. The perfect cell's atoms hardly moved. The valence-band top is the perfect cell's highest level, moved by r²SCAN's step from its k-point to the true top, and the gap of 3.2 eV is HSE06's by our DFT code.", "A charge of +1 isn't counted, since its last carriers may belong to the host, and stay near the defect only in so small a cell. But it may be a real state of the defect.", "With r²SCAN, VASP also relaxed the states that are stable or nearly so in a larger supercell, of 140 atoms whose images lie 12.2 Å apart, and corrected them likewise. That changed their energies by +0.11 eV at 0 and −0.18 eV at −1. HSE06 wasn't run in that cell, and its energies at those charges are given the same changes. A still larger cell might move a level by up to as much again, either way.", "As the Fermi level rises through the gap, the defect's charge seems to go from +1 to 0, then −1. (+1/0) isn't settled, and came out 0.29 eV above the valence-band top and 2.91 eV below the conduction-band bottom. (0/−1) lies 0.49 eV above the valence-band top and 2.71 eV below the conduction-band bottom.", "Counting from the valence-band top, the study from r²SCAN's energies, in the same gap, has (0/−1) at 0.74 eV. That study's energy at a charge of 0 isn't plain r²SCAN's, whose self-interaction tends to spread a carrier. The trapped hole's energy is taken from its orbital, as calculated in the same structure without that carrier.", "At a charge of −1, it has 4 N at 2.18 to 2.23 Å, where Ga had 4 N at 1.95 Å. At a charge of 0, with one unpaired electron and 56% of the atoms' spin on one N, it has 4 N at 2.20 to 2.24 Å, where Ga had 4 N at 1.95 Å. At a charge of +1, with two unpaired electrons and 65% of the atoms' spin on three N, it has 4 N at 2.22 to 2.25 Å, where Ga had 4 N at 1.95 Å.", "The defect's own relaxation in HSE06 gained 0.08 eV at +1, 0.04 eV at 0 and 0.01 eV at −1. With self-interaction taken out, the study in r²SCAN traps a hole 0.74 eV from the valence-band top, at a charge of 0. Methods can differ by half an eV or more on such a carrier, even on one structure.", "At a charge of 0 the defect can capture an electron from the conduction-band bottom, which frees 2.71 eV. The atoms then move, by 1.9 amu^½ Å in mass-weighted distance, and give 0.54 eV to phonons, so the emission peaks at 2.17 eV. Of that relaxation, 0.16 eV is the correction for the cell's size, mostly for the ions' polarisation beyond it. The motion and its forces are only those within the cell. By the forces that set off that motion, the phonons' mean energy is 57 meV, and so the Huang–Rhys factor is 9.6. That makes the band 0.41 eV wide at half its height in the cold, and 0.46 eV at 300 K. The two states' parabolas cross 2.2 eV up, which is the classical barrier to capture without light. Any error in HSE06's gap passes into these energies. Stiff modes rule the phonons' mean energy, so the Huang–Rhys factor is a lower bound. In our one test, HSE06 put the emission of C in GaN 0.6 eV too low.", "No starting structure put a second hole into the first one's distortion, so a state with two may lie lower than any here, which would deepen its level or add one.", "HSE06 often makes so wide a gap too narrow, by a few tenths of an eV or, in the widest, by over 2 eV, so levels may lie further from one edge or both than is given, and one just inside the true gap may be missed."]}, "run_times": {"this_property": ["Our DFT code, r²SCAN single point (4 atoms, 245 k-points): 5 s on 4 vCPUs (AMD EPYC).", "Our DFT code, HSE06 single point (4 atoms, 245 k-points): 9 s on 16 vCPUs (AMD EPYC).", "Our DFT code, r²SCAN single point with band energies (4 atoms, 486 k-points, bands at 4 k-points): 3 s on 4 vCPUs (AMD EPYC).", "Our DFT code, r²SCAN DFPT Γ-point phonons, permittivity and Born charges with their ground state (4 atoms, 486 k-points, 486-point k-mesh for the density and further k-points of its own for the field's response): 17 s on 4 vCPUs (AMD EPYC).", "pydefect, finite-size charge corrections, 22 runs: 2 to 3 s each on 4 vCPUs, summing to 50 s.", "Its runs, timed or not, include those on the perfect crystal, and the semilocal search for the defect's structures."]}}